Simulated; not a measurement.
{"material": "amorphous As₃₇Se₆₃", "nominal_atomic_percent": {"As": 37.0, "Se": 63.0}, "how_its_cells_were_made": "A learned potential (a NEP) cooled 6 melts of about 100 atoms (starting temperature 1200 K) at 0.7 K/ps, under 0.3 GPa, and another, PET-MAD, annealed them. VASP, in r²SCAN+rVV10 without spin, then relaxed each glass's atoms and volume at 0 K. The melts were cooled under a load, which was chosen to bring six trial glasses near their measured densities. So fast a quench leaves more disorder than a real glass has, and the composition may really crystallise or unmix.", "cell": "Number 1 of 6. One cell's values scatter about the glass's.", "atoms_in_the_cell": {"As": 36, "Se": 62}, "structure": {"method": "A learned potential's quench, last relaxed in r²SCAN+rVV10 by our DFT code.", "cubic_cell_side_angstrom": 14.237, "positions_angstrom": {"As": [[13.56, 0.36, 13.27], [4.21, 9.71, 3.45], [1.13, 1.49, 5.62], [2.49, 13.1, 14.03], [11.92, 9.37, 7.68], [14.23, 1.38, 9.91], [10.23, 0.88, 13.93], [4.88, 13.09, 10.89], [7.25, 9.05, 8.59], [7.21, 8.44, 5.06], [9.45, 13.73, 3.78], [6.72, 7.35, 11.58], [3.76, 7.87, 5.91], [2.6, 0.56, 7.38], [12.01, 4.31, 3.03], [9.55, 9.51, 2.82], [3.99, 10.34, 12.72], [11.18, 10.24, 10.06], [8.26, 12.19, 0.97], [14.17, 12.13, 6.86], [7.42, 11.86, 6.26], [2.96, 5.74, 3.3], [10.91, 2.65, 9.72], [11.73, 3.8, 13.61], [5.87, 5.31, 14.05], [12.35, 1.03, 2.17], [14.23, 5.2, 11.12], [4.82, 3.24, 2.37], [1.11, 8.25, 12.22], [0.28, 6.82, 5.6], [8.18, 2.85, 7.85], [13.01, 10.72, 2.73], [2.3, 10.43, 2.09], [4.92, 8.73, 0.12], [4.23, 2.92, 11.79], [11.29, 10.38, 13.73]], "Se": [[9.6, 4.5, 8.9], [6.52, 13.91, 7.26], [1.64, 5.31, 6.95], [8.0, 6.09, 13.17], [0.2, 7.42, 10.14], [2.0, 0.97, 0.91], [5.75, 10.39, 1.69], [8.07, 11.36, 8.55], [2.67, 8.3, 0.92], [5.59, 1.04, 5.58], [9.48, 3.02, 13.12], [7.45, 1.88, 4.4], [11.88, 8.84, 11.93], [13.89, 2.85, 2.55], [10.49, 2.42, 2.73], [0.77, 9.81, 3.8], [5.55, 2.18, 9.87], [5.76, 6.58, 5.5], [13.05, 11.69, 10.25], [12.93, 1.15, 5.97], [3.23, 0.33, 2.82], [1.12, 5.99, 13.12], [11.83, 5.27, 11.72], [1.67, 13.74, 4.36], [4.08, 5.19, 10.92], [4.06, 11.39, 5.14], [8.67, 7.35, 3.49], [1.88, 12.64, 8.17], [4.42, 14.13, 13.0], [2.86, 7.03, 7.97], [0.28, 2.32, 12.15], [6.0, 11.04, 11.62], [12.12, 7.02, 8.11], [13.09, 3.11, 8.67], [6.55, 4.95, 2.09], [8.16, 13.98, 13.59], [4.69, 9.89, 6.9], [8.37, 3.73, 5.59], [0.53, 5.8, 3.42], [0.79, 12.94, 12.31], [12.5, 13.89, 4.23], [6.76, 0.39, 10.72], [5.94, 2.96, 13.49], [8.62, 8.29, 10.44], [0.06, 9.84, 7.6], [9.84, 1.12, 8.13], [7.2, 13.09, 2.98], [2.17, 2.04, 9.21], [11.7, 8.98, 3.75], [11.53, 14.12, 12.09], [3.01, 4.45, 1.26], [9.76, 8.79, 0.51], [6.1, 5.76, 9.86], [3.27, 8.67, 11.16], [11.53, 5.55, 1.03], [10.5, 12.45, 1.87], [12.42, 12.93, 8.36], [3.83, 3.83, 4.53], [8.7, 8.1, 6.94], [9.71, 12.38, 5.74], [12.22, 6.07, 5.95], [13.41, 9.81, 0.53]]}}, "density": {"method": "The volume that VASP's r²SCAN+rVV10 gave after the learned potential's quench.", "known_error": "It was about 4% under the measured density in 32 chalcogenide glasses and films.", "g_per_cm3": 4.37}, "thermal_conductivity": {"method": "Calculated by the harmonic theory of Allen and Feldman, in r²SCAN+rVV10 without spin, by our plane-wave PAW DFT code. That relaxed the cell's atoms again at its volume, to 0.003 eV/Å, and found its force constants by perturbation theory, at 300 eV and Γ. They were interpolated to 4×4×4 wavevectors, with the long-ranged forces of the Born charges. A mode's diffusivity sums its couplings to the others by the heat flux, and we gave that sum's delta function a Gaussian's standard deviation of 0.38 meV, which is four spacings of the lower half of the modes. The modes have Bose–Einstein statistics, and the structure is frozen at every temperature. Anharmonicity, the long free paths of sound waves, any electrons' heat and a film's interfaces are left out.", "known_error": "It usually reads low, and it failed its check on changes. For about 35 chalcogenide glasses and films at room temperature, it gave a median of about 0.75 of the measured value, and 0.6 to 1.15 for eight in ten. Most bulk selenides read about 0.7, as did Ge₂Sb₂Te₅, the best-measured film, while one laboratory's films and two Te-rich glasses mostly read high. It followed the changes among bulk Ge–Ga–Se glasses, but among like tellurides it did worse than assuming none. Other temperatures are unchecked, and many such glasses soften or crystallise below 600 K.", "at_300_k_w_per_m_k": 0.146, "along_x_y_and_z_at_300_k_w_per_m_k": [0.138, 0.131, 0.17], "by_temperature_w_per_m_k": {"100 K": 0.131, "150 K": 0.139, "200 K": 0.143, "250 K": 0.145, "300 K": 0.146, "400 K": 0.147, "500 K": 0.148, "600 K": 0.148}}, "dielectric_response": {"method": "Perturbation theory in r²SCAN+rVV10 by our DFT code, on one shifted k-point, with the ions' part from the harmonic modes at Γ. One soft mode can dominate that part in a cell.", "known_error": "These weren't checked against measurements, and defect levels in a quenched cell's gap can inflate them. In 99 chalcogenide cells the electronic constant was a median 6% above that of a method in VASP, and the static one 9%.", "electronic_dielectric_constant": 8.08, "static_dielectric_constant": 10.1, "mean_born_charges_e": {"As": 1.55, "Se": -0.9}}, "run_times": ["r²SCAN+rVV10 relaxation, perturbation theory with a field and Allen–Feldman sums in our DFT code (98 atoms): 1,353 s on 16 vCPUs (AMD EPYC)."]}